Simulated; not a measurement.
{"formula": "TlCoCrF6", "space_group": "Cm", "property": "electric field gradients and quadrupole couplings", "method": {"name": "r²SCAN+U (U = 2.3 eV on Co and 1 eV on Cr)", "program": "dft", "known_error": "In our tests on 74 crystals, none a known magnet or with a U, 83 quadrupole couplings lay typically 10% from the measured ones, but small ones can be far off, and in four salts with nearly degenerate d orbitals Fe's Mössbauer splittings were mostly 1.6 to 3 times too large."}, "notes": ["The gradients are for atoms at rest. Vzz is the tensor's principal value of largest size. A coupling is the size of eQVzz/h, for the isotope's tabulated quadrupole moment Q (Stone, IAEA, INDC(NDS)-0833, 2021). A site's number counts its element's sites in the structure's order.", "Spin–orbit coupling is left out, which can move the gradients at and beside Tl. In our tests it moved some heavy elements' by next to nothing, and Bi's in Bi₂Se₃ by over half.", "We haven't compared a gradient at Tl1 and Tl2 with measurement, so the known error doesn't cover it.", "The gradients are those of the magnetic state, whose order, uneven filling of the orbitals or slight distortion can give a site a gradient or an asymmetry that the structure's symmetry forbids. Where it makes a site's atoms differ, the largest is given. An NQR line leaves out the hyperfine field of that order, which would split it.", "The remaining notes are on the crystal's structure and ground state.", "In our tests on five chlorides and bromides, the gap in r²SCAN with a U was up to 1.5 eV too narrow. We have tested no fluoride, whose gap may be several eV too narrow.", "r²SCAN+U can choose the wrong magnetic order, or give one to a crystal that really has none.", "With a U, an order of the d orbitals can distort a crystal far more than it really does."], "caution": "The crystal's structure or ground state is in some doubt; see the notes after the results.", "values": {"sites": {"Tl1": {"Vzz_1e21_V_per_m2": 5.76, "asymmetry": 0.01}, "Tl2": {"Vzz_1e21_V_per_m2": 5.85, "asymmetry": 0.17}, "Co": {"Vzz_1e21_V_per_m2": 9.26, "asymmetry": 0.44, "Vzz_axis": "at 56° to its shortest bond (to F)", "isotope": "59Co", "quadrupole_coupling_size_MHz": 94.0, "highest_NQR_line_MHz": 19.8}, "Cr1": {"Vzz_1e21_V_per_m2": 2.85, "asymmetry": 0.31, "isotope": "53Cr", "quadrupole_coupling_size_MHz": 10.3, "highest_NQR_line_MHz": 5.24}, "Cr2": {"Vzz_1e21_V_per_m2": 2.8, "asymmetry": 0.28, "isotope": "53Cr", "quadrupole_coupling_size_MHz": 10.2, "highest_NQR_line_MHz": 5.15}, "F1": {"Vzz_1e21_V_per_m2": 5.19, "asymmetry": 0.53}, "F2": {"Vzz_1e21_V_per_m2": 11.5, "asymmetry": 0.32}, "F3": {"Vzz_1e21_V_per_m2": 11.5, "asymmetry": 0.32}, "F4": {"Vzz_1e21_V_per_m2": 5.2, "asymmetry": 0.45}, "F5": {"Vzz_1e21_V_per_m2": 9.44, "asymmetry": 0.43}, "F6": {"Vzz_1e21_V_per_m2": 8.42, "asymmetry": 0.49}, "F7": {"Vzz_1e21_V_per_m2": 8.55, "asymmetry": 0.58}, "F8": {"Vzz_1e21_V_per_m2": 9.27, "asymmetry": 0.34}}}, "structure": {"cell": {"a": 12.681, "b": 7.318, "c": 7.312, "beta": 125.04}, "sites": [["Tl", "2a", 0, 0, 0], ["Tl", "2a", 0.1884, 0, 0.6877], ["Co", "4b", 0.343, 0.2496, 0.4388], ["Cr", "2a", 0.5928, 0, 0.4441], ["Cr", "2a", 0.5934, 0, 0.9446], ["F", "2a", 0.2613, 0, 0.3819], ["F", "2a", 0.534, 0, 0.1355], ["F", "2a", 0.6522, 0, 0.7532], ["F", "2a", 0.9243, 0, 0.537], ["F", "4b", 0.2119, 0.3103, 0.1133], ["F", "4b", 0.2175, 0.3155, 0.5204], ["F", "4b", 0.4685, 0.1842, 0.7714], ["F", "4b", 0.474, 0.19, 0.3751]], "relaxed_in": "r²SCAN+U (U = 2.3 eV on Co and 1 eV on Cr)", "starting_structure": "a calculated one from the Alexandria database"}, "ground_state": {"method": "r²SCAN+U", "program": "dft", "energy_above_hull_meV_per_atom": 6, "magnetic_order": "ferrimagnetic", "kind_of_order_is_decided_in_this_method": false}, "notes_on_the_results": {"notes": ["By Löwdin's projections, Co's d orbitals hold 7.18 electrons, and dxy + dx²−y² − (dxz + dyz)/2 − dz² is +0.35, with z along the axis of Vzz. These counts move charge from anions to cations, so they compare only between sites with like neighbours, and to about 0.03 electron. A positive imbalance makes Vzz more positive, but uneven p orbitals, which aren't counted, often outweigh it.", "The remaining notes are on the crystal's structure and ground state.", "The crystal's structure is within 0.1 Å of space group Ima2.", "The crystal's relaxation began in space group Imma with 18 atoms in the primitive cell, and didn't keep that symmetry.", "The magnetic order is undecided, since the lowest states are too close to rank with confidence.", "The gap depends on the order: in r²SCAN+U and on the same k-points, another state, with a net moment of 3.0 μB per formula unit, has a gap that is 0.41 eV wider.", "The electrons with a U may settle in several states, and this is the lowest that a search found in this cell."]}, "run_times": {"this_property": ["r²SCAN+U single point with electric field gradients (36 atoms, 72 k-points, spin-polarised): 4.8 min on 16 vCPUs (Intel Xeon).", "r²SCAN+U single point (36 atoms, 72 k-points, spin-polarised): 4.3 min on 16 vCPUs (Intel Xeon).", "Together these used 2.4 vCPU-hours."]}}